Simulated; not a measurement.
{"formula": "Co7Ge4", "space_group": "P-6m2", "property": "surface energy and work function", "of": {"face": "(0 0 0 1)", "terminations": ["half a plane of Co, with Ge at 1.12 Å beneath it as cut", "half a plane of Co, with CoGe at 1.27 Å beneath it as cut"]}, "method": {"name": "r²SCAN on a slab", "program": "dft"}, "notes": ["The cut leaves half of one plane on each side, and a face that ends in a whole plane can have very different values.", "The cut breaks 36.8 Co–Ge (2.40 to 2.63 Å) and 29.4 Co–Co (2.51 to 2.66 Å) bonds per nm², for the two new faces together.", "The slab's two sides differ, so its energy and stress are their means, and any pair of numbers is in the order of the terminations.", "The slab is bare and stoichiometric. A learned potential (PET-OMat) chose its cut and starting positions, from which r²SCAN relaxed it, with its middle held.", "The remaining notes are on the crystal's structure and ground state.", "r²SCAN puts the magnetic metals Cr, Fe and Co too low in energy beside many of their compounds, so one that has been made can seem unstable, most of all where that element is among its competing phases.", "r²SCAN can give a metal moments that are too large, or that the real one lacks, and can choose the wrong order."], "caution": "Some of these results are doubtful; see the notes after them.", "structure": {"cell": {"a": 3.963, "c": 9.906}, "sites": [["Co", "1a", 0, 0, 0], ["Co", "2h", "1/3", "2/3", 0.1284], ["Co", "2h", "1/3", "2/3", 0.3818], ["Co", "2i", "2/3", "1/3", 0.2651], ["Ge", "1e", "2/3", "1/3", 0], ["Ge", "1f", "2/3", "1/3", 0.5], ["Ge", "2g", 0, 0, 0.242]], "relaxed_in": "r²SCAN", "starting_structure": "a calculated one from the Alexandria database", "slab": {"atoms": 88, "thickness_A": 19.8, "surface_cell": {"a": 6.81, "b": 7.99, "gamma": 90.0}}}, "values": {"mean_surface_energy_J_per_m2": null, "work_function_eV": null}, "ground_state": {"method": "r²SCAN", "program": "dft", "energy_above_hull_meV_per_atom": 115, "magnetic_order": "antiferromagnetic", "kind_of_order_is_decided_in_this_method": false}, "notes_on_the_results": {"notes": ["The slab, or the cell that it's set against, may not have kept the crystal's state of spins and orbitals. More than 3.5 Å below the face, neighbouring atoms move 0.9 Å against each other as the slab relaxes, so it may no longer be a piece of this crystal. So its figures are unreliable, and none is given as a value.", "The remaining notes are on the crystal's structure and ground state.", "The magnetic order is undecided, since the lowest states are too close to rank with confidence.", "In its magnetic order, a distortion strains the crystal by up to 0.8% and shifts atoms by up to 0.03 Å, which is averaged out in the structure that is given."], "on_the_method": {"known_error": "None applies, since it gives no value."}}, "run_times": {"this_property": ["The learned potential PET-OMat, first guess at the structure, which DFT may not use (22 atoms): 9 s on 4 vCPUs (Intel Xeon).", "The learned potential PET-OMat, screening and relaxations of candidate slabs, 4 runs (at most 96 atoms): from 80 s (1 face) to 7.4 min (8 faces) on 16 vCPUs (AMD EPYC), summing to 15 min.", "r²SCAN relaxation in a fixed cell, 6 runs (spin-polarised, cell with vacuum): from 4.4 min (44 atoms, 60 k-points, 5 steps) to 77 min (88 atoms, 20 k-points, 21 steps) on 16 vCPUs, summing to 3.4 h.", "r²SCAN single point, 11 runs (spin-polarised): from 2.2 min (22 atoms, 840 k-points) to 28 min (88 atoms, 42 k-points, cell with vacuum) on 16 vCPUs, summing to 1.9 h.", "Together these used 89 vCPU-hours.", "These runs were for 6 cuts of its faces together."]}}